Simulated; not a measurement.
{"step": "BOCH(CH2N(CH3)2)(CH3)* → dmap* + B*", "abbreviations": {"dmap": "1-dimethylamino-2-propoxide, C5H12NO"}, "face": "Ni(111)", "about": "Part of a network of reactions for the thermal atomic layer deposition of Ni on itself. The slab was cut from the crystal at rev-vdW-DF2's lattice (a = 3.497 Å), and is 6.1 Å thick, with its lowest 50% of atoms held. It's a magnet in rev-vdW-DF2, with up to 0.7 μB on an atom, and the learned potentials that proposed its structures take no spin. In rev-vdW-DF2's tests of this slab with Cl, CO and an adatom, a finer k-mesh than the energies' moved an energy of adsorption by up to 0.01 eV (0.8%), a wider cell (where the site was the same) by 0.007 eV (0.4%), and more held layers by 0.01 eV (0.6%), where the percentages are of those energies' mean size. r²SCAN+rVV10 makes the clean slab a stronger magnet than rev-vdW-DF2 does (0.81 μB an atom against 0.65), and can stand apart on it: counted from CH₄ and H₂, it puts a C atom 0.48 eV higher, against at most 0.13 on the pure metals without spin.", "method": "Plane-wave PAW DFT in our DFT code. rev-vdW-DF2 made the structures and vibrations, from starts that learned potentials proposed, and r²SCAN+rVV10, optB88-vdW and RPBE are single points on those structures. optB88-vdW is close kin to rev-vdW-DF2, so their agreement shows little, and RPBE has no dispersion, so it binds large fragments too weakly. A star marks what is adsorbed. Each fragment is alone in its cell on a clean face, where a film that grows is crowded and rough. Energies are electronic, with no zero-point energy unless they say so. The slab is Ni64, with its lowest 32 atoms held, in a cell of 0.85 nm² by 25 Å, with a dipole correction. Its k-mesh is 2×2 shifted for structures and 3×3 shifted for energies, which are extrapolated from a Gaussian smearing of 0.2 eV. Each energy had a search for lower electronic states. rev-vdW-DF2's also tested for a magnet, and the other methods have spin only where it found one. Wavenumbers are with the slab held still, so by the reduced mass the stretch of a bond to one of its atoms is too low, by up to about half where that atom is much the lighter. Reactants and products are each at their lowest found, and apart, from runs that aren't among those timed here. Atoms count as bonded within 1.22 times the sum of their covalent radii plus 0.1 Å, and hollows of different stacking aren't told apart.", "search": "The learned potential PET-MAD began 18 scans and 40 guesses with the bonds half made, and refined the lowest, which it also tried at 24 other places. Another learned potential climbed from 32 copies of the lowest tops. DFT tried 4 of the lowest paths, and a lower one may exist. Moves between sites and conformers are taken to be faster than the step. One calculator jumped between all these structures, which is the likely cause of any warning on its trajectory's energy.", "known_errors": ["Against 15 barriers of small molecules on Ru, Rh, Ir and NiAl, derived from measurements (three are those of functionals that match molecular beams, one of them RPBE), the mean absolute error was 0.41 eV (46% of the mean size) in rev-vdW-DF2, 0.50 (55%) in r²SCAN+rVV10, 0.35 (39%) in optB88-vdW and 0.16 (18%) in RPBE. On average rev-vdW-DF2 put the 7 from the gas 0.56 eV (77%) too low, the 5 splittings on the surface 0.29 eV (31%) too low and the 3 recombinations 0.28 eV (22%) too high. In rev-vdW-DF2, 29 differences between them of over 0.2 eV (0.87 on average) were 58% off, and 86% had the right sign. So rev-vdW-DF2 missed our pass mark (0.2 eV and 25%, with differences under 50% off and 85% right in sign). RPBE met it. Trends between faces are barely tested. No measured case had a halogen, a precursor or a large ligand, or was on Mo or a silicide.", "A random 162 steps were searched again on PET-MAD alone, about three times as hard and from another seed. In rev-vdW-DF2 its top was over 0.1 eV lower (about 14% of a typical barrier) in 24, and that much higher in 11. Only 10 of the lower ones were converged saddles that lead to the products, and those were at most 0.5 eV lower.", "As a test of the program alone, VASP made r²SCAN+rVV10 single points on the same structures for 1099 steps of smaller fragments without spin. Its barriers differed from our DFT code's by a mean 0.004 eV (0.6% of their mean size), and by at most 0.03."], "outcome": "The top is a saddle that was converged on DFT's forces, with a negative curvature along its mode. DFT relaxations from its two sides gave the structures before and after it. Those could stop at 0.05 eV/Å, so either may be a shelf and no true minimum.", "top_above_the_reactants_eV": {"rev-vdW-DF2": 2.34, "r²SCAN+rVV10": 2.18, "optB88-vdW": 2.36, "RPBE": 2.63, "range": "0.45 eV, 19% of their mean size (0.18 eV without RPBE)"}, "reaction_energy_eV": {"rev-vdW-DF2": 1.35, "r²SCAN+rVV10": 0.98, "optB88-vdW": 1.36, "RPBE": 1.71, "range": "0.73 eV, 54% of their mean size (0.38 eV without RPBE)", "signs": "agree"}, "rates": {"about": "By transition-state theory, at kT/h over the highest in free energy of the top and the two sides, with no tunnelling, diffusion or count of equivalent paths. Where two fragments meet, a constant is per site, and is to be multiplied by both coverages. The adsorbate's atoms vibrate harmonically on a rigid slab, with imaginary modes and those under 50 cm⁻¹ raised to that, which understates the entropy of what is loosely bound.", "°C": [200, 300, 400], "forward": {"rev-vdW-DF2_zero_point_change_to_the_top_eV": -0.06, "rev-vdW-DF2_prefactor_over_the_top_at_300_°C_per_s": "3.2e+12", "log10_rate_constant_per_s": {"rev-vdW-DF2": [-11.8, -7.5, -4.5], "r²SCAN+rVV10": [-10.1, -6.1, -3.3], "optB88-vdW": [-12.0, -7.7, -4.7], "RPBE": [-14.9, -10.1, -6.7], "range": [4.8, 4.0, 3.4], "range_without_RPBE": [1.9, 1.6, 1.4]}}, "backward": {"rev-vdW-DF2_zero_point_change_to_the_top_eV": -0.04, "rev-vdW-DF2_prefactor_over_the_top_at_300_°C_per_s": "7.0e+12", "log10_rate_constant_per_s": {"rev-vdW-DF2": [2.7, 4.5, 5.8], "r²SCAN+rVV10": [0.5, 2.7, 4.2], "optB88-vdW": [2.6, 4.4, 5.7], "RPBE": [3.5, 5.1, 6.3], "range": [3.0, 2.4, 2.1], "range_without_RPBE": [2.2, 1.8, 1.6]}}}, "in_rev-vdW-DF2": {"apart": {"BOCH(CH2N(CH3)2)(CH3)*": "B to 3 Ni; N to 1 Ni", "B*": "B to 3 Ni", "dmap*": "O to 3 Ni; N to 1 Ni"}, "along_the_path": {"before": {"eV_against_the_top_on_the_structures_mesh": -2.33, "parting_B1–O2_Å": 1.35, "bonded": "B to 3 Ni; N to 1 Ni"}, "top": {"eV_against_the_top_on_the_structures_mesh": 0.0, "parting_B1–O2_Å": 2.16, "bonded": "B to 3 Ni; O to 2 Ni; N to 1 Ni"}, "after": {"eV_against_the_top_on_the_structures_mesh": -0.67, "parting_B1–O2_Å": 3.32, "bonded": "B to 4 Ni; O to 3 Ni; N to 1 Ni"}}, "at_the_top": {"bonds_to_the_slab_Å": {"B1–Ni(s)": [1.83, 1.84, 1.96], "O2–Ni(s)": [2.0, 2.02], "N12–Ni(s)": [2.16]}, "own_bonds_Å": {"O2–C3": 1.44, "C3–C5": 1.52, "C3–C9": 1.53, "C9–N12": 1.49, "N12–C13": 1.49, "N12–C17": 1.49}, "bader_charge_e": -0.26, "bader_charges_e": {"B1": 0.17, "O2": -1.0, "C3": 0.47, "C5": 0.03, "C9": 0.29, "N12": -0.91, "C13": 0.28, "C17": 0.28}, "work_function_eV": {"clean": 5.33, "with_it": 3.82}, "d_band_centre_of_the_bonded_atoms_when_clean_eV": -1.46, "moment_of_the_cell_μB": {"clean": 41.45, "with_it": 40.13}, "largest_move_of_a_slab_atom_Å": 0.28, "wavenumbers_cm-1": "103i 73 78 88 157 161 188 211 236 261 294 305 326 344 422 451 460 469 526 533 546 819 835 897 904 971 991 1028 1070 1077 1101 1137 1154 1206 1259 1263 1301 1345 1355 1379 1401 1413 1416 1425 1428 1436 1440 1442 2706 2872 2876 2884 2935 2963 2971 2979 3004 3005 3007 3016", "structure_Å": "B1 0.00 0.00 1.13; O2 1.17 1.73 1.68; C3 1.01 2.79 2.64; H4 1.26 3.76 2.14; C5 2.00 2.56 3.77; H6 3.02 2.47 3.35; H7 1.76 1.62 4.30; H8 1.98 3.39 4.49; C9 -0.44 2.83 3.13; H10 -0.87 1.83 2.99; H11 -0.47 3.07 4.21; N12 -1.34 3.81 2.44; C13 -2.71 3.52 2.91; H14 -3.01 2.51 2.59; H15 -3.41 4.26 2.47; H16 -2.76 3.59 4.01; C17 -0.99 5.18 2.91; H18 0.03 5.45 2.59; H19 -1.69 5.90 2.47; H20 -1.05 5.22 4.01; Ni(s) -1.38 -0.55 0.05; Ni(s) -0.07 1.65 0.08; Ni(s) 1.27 -0.63 -0.04; Ni(s) 2.42 1.64 0.13; Ni(s) -1.32 3.76 0.28"}}, "run_times": ["a search for a fragment's poses with the learned potential PET-MAD (84 atoms): 1,136 s on 16 vCPUs (Intel Xeon).", "a search for a step's saddles with the learned potential PET-MAD (84 atoms): 1,696 s on 16 vCPUs (AMD EPYC).", "rev-vdW-DF2 search for a saddle and its ends in our DFT code, with the learned potential PET-MAD choosing the steps, 2 runs (84 atoms): 512 to 4,423 s each on 16 vCPUs (AMD EPYC, Intel Xeon).", "rev-vdW-DF2 relaxation of a slab in our DFT code (64 atoms): 78 s on 16 vCPUs (AMD EPYC).", "rev-vdW-DF2 single point on a slab in our DFT code, with a search for lower electronic states, 3 runs (64 to 84 atoms): 123 to 237 s each on 16 vCPUs (AMD EPYC).", "r²SCAN+rVV10 single point on a slab in our DFT code, with a search for lower electronic states, 2 runs (64 to 84 atoms): 859 to 1,118 s each on 16 vCPUs (AMD EPYC, Intel Xeon).", "optB88-vdW single point on a slab in our DFT code, with a search for lower electronic states, 2 runs (64 to 84 atoms): 296 to 463 s each on 16 vCPUs (Intel Xeon).", "RPBE single point on a slab in our DFT code, with a search for lower electronic states, 2 runs (64 to 84 atoms): 187 to 471 s each on 16 vCPUs (Intel Xeon).", "searches for saddles and their ends with a learned potential, and not DFT (84 atoms): 24 s on one shared H100.", "rev-vdW-DF2 force constants of an adsorbate by finite differences in our DFT code, 4 runs (84 atoms): 507 to 1,154 s each on 16 vCPUs (AMD EPYC, Intel Xeon)."]}